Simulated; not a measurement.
{"formula": "V3Ir", "space_group": "Pm-3n", "property": "relaxed structure and ground state", "method": {"name": "rev-vdW-DF2", "program": "VASP 6.6.1", "in_general": "The crystal is relaxed with density functional theory in VASP, a plane-wave PAW code, using rev-vdW-DF2, a nonlocal van der Waals functional, with spin. DFT starts from a learned potential's guess (PET-MAD or PET-OMat) where that lies near the starting structure, and from the starting structure too where the guess goes far. A few collinear magnetic orders are tried wherever a moment survives, and the relaxation keeps the starting symmetry unless such an order lowers it. All this is at 0 K, for perfectly ordered crystals, without zero-point energy, spin–orbit coupling or a Hubbard U. VASP gives the energies, forces and stresses, and our own optimiser moves the atoms and the cell, with the stress corrected for the finite cutoff."}, "values": {"volume_Å3_per_atom": 13.44, "density_g_per_cm3": 10.65, "formation_energy_eV_per_atom": -0.498, "band_gap_eV": 0.0, "magnetic_order": "none"}, "structure": {"cell": {"a": 4.756}, "sites": [["V", "6c", 0.25, 0, 0.5], ["Ir", "2a", 0, 0, 0]], "relaxed_in": "rev-vdW-DF2", "starting_structure": "a measured one from the Crystallography Open Database", "before_relaxation": {"space_group": "Pm-3n", "cell": {"a": 4.786}, "sites": [["V", "6c", 0.25, 0, 0.5], ["Ir", "2a", 0, 0, 0]]}}, "measured": ["Measured at an unlisted temperature: a = 4.786 Å (Giessen et al., Journal of the Less-Common Metals 13, 62, 1967; COD 1523683). The relaxed volume is 1.9% smaller."], "notes_on_the_results": {"notes": ["Relaxed V₃Ir: space group Pm-3n, 8 atoms in the primitive cell, 13.44 Å³ per atom, 10.65 g/cm³", "Neighbours: V has 10 V (2 at 2.38 and 8 at 2.91 Å) and 4 Ir at 2.66 Å. Ir has 12 V at 2.66 Å [icosahedron].", "Formation energy: −0.498 eV per atom, from bcc V (space group Im-3m) and fcc Ir (space group Fm-3m).", "Magnetism: no moments. No lower state came from starting with parallel or opposed spins.", "Band gap (rev-vdW-DF2): none, so it is a metal. The density of states at the Fermi level, averaged over about 0.1 eV, is 0.59 per eV per atom."]}, "run_times": {"this_calculation": ["VASP, rev-vdW-DF2 single point, 7 runs (8 atoms): from 34 s (256 k-points, light settings) to 2.0 min (256 k-points, spin-polarised, light settings) on 16 vCPUs, summing to 8.3 min.", "VASP, rev-vdW-DF2 single point, 3 runs (16 atoms, 128 k-points, spin-polarised, light settings): 3.2 to 4.0 min each on 32 vCPUs, summing to 11 min.", "The learned potential PET-OMat, finite-difference Hessian to precondition DFT's relaxation (8 atoms): 12 s on 4 vCPUs (AMD EPYC).", "VASP, rev-vdW-DF2 relaxation (8 atoms, 256 k-points, 3 steps): 2.1 min on 16 vCPUs (AMD EPYC).", "VASP, rev-vdW-DF2 single point with band energies (8 atoms, 500 k-points, bands at 72 k-points): 2.3 min on 16 vCPUs (AMD EPYC).", "Together these used 9.3 vCPU-hours."]}}